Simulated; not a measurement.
{"series": "F atoms in place of O in amorphous Ga–Zn oxide (Ga:Zn = 1:2)", "what_changes": "the site, named by the metals about the O that was taken out", "about": "These values are gathered from the members' own records, and the series may have further members that aren't given here. A pair of members is compared in the methods that have both. The methods disagree on it if two put it in opposite orders, each by more than any stated margin, and it's otherwise too close to tell if one is within that margin. Signs are counted likewise. A percentage is null where the mean size is within the margin. Agreement between methods doesn't show that they're right.", "quantities": [{"quantity": "the level (+1/−1) from the conduction edge, in eV", "methods_and_checks": ["Plane-wave PAW DFT in our DFT code, in periodic amorphous cells of about 72 metal atoms that a learned potential quenched and r²SCAN relaxed. r²SCAN found the structures, and the hybrids are single points there. DD-PBE0 has 1/ε∞ of exact exchange, and HISS is a double range-separated hybrid. Each site is an O that was chosen at random, apart from its cell's others. \"HSE06, relaxed\" is no single point, but has each structure converged again in HSE06. At each charge DFT relaxed starting structures about the site. Where a first round of those gave a form of the wanted sort, with an even number of electrons, a learned potential proposed more. The lowest form of that sort was taken, which needn't be the lowest in the cell. Where hops were searched, it then settled, step by step, into any lower minimum that it reaches with its charge kept, either over less than 0.2 eV or, if that minimum is no hop away, by a way no higher than its lowest hop. The film wasn't annealed about it. At +1 it's the ion F⁻ at the chosen O's site, or within 2.5 Å of it. At −1, r²SCAN searched for a form that traps two further electrons on metals, of which one lies within 4.2 Å of that site or of the ion. Where there is none, or the level (+1/−1) lies over the conduction edge, it's a shallow donor as far as this search shows, and any such trap is at most metastable. Its starts had the ion at or beside its site, so that form and level are for an ion that has had no time to diffuse away. Parting into a neutral vacancy and a distant ion is often lower, and is estimated apart, where both were calculated. That adds the vacancy's formation energy to that of the added ion that is its cell's lowest in r²SCAN, with no interaction or barrier. Charge 0 wasn't searched, since all three traps of one electron that we tested gave it to the band in a larger cell. A formation energy has the Fermi level at the same method's conduction edge, counts F from ½F₂ and O from ½O₂ at rest, and has Kumagai and Oba's correction for a charge's images. A level (q/q′) is the Fermi level at which those charges' lowest forms tie. Unless they say otherwise, levels are counted from the same method's conduction edge in the perfect cell, with its atoms at rest, so a positive one is in the band. The valence edge is that cell's highest filled level, and a level under it means that the holes would rather be in the band. Two charges' forms may lie at different places, and what is calculated from both then includes the energy of that move. A site that has no such form, as one that traps nothing, has no value. At 30 sites of ten such defects in three compositions, r²SCAN's search was repeated with up to twice the starts and other random shakes. Of their 55 forms, 51 kept their energy within 0.05 eV. The other four differed by 0.3 to 0.5 eV (20 to 35% of r²SCAN's mean gap), two each way, so a search can miss a lower form. The two that fell were among the five traps beside F or Cl, so the level (+1/−1) may well be too high, there by 0.15 eV. In cells four times as large, relaxed again in r²SCAN at the lower cutoff and with no new search, 55 formation energies moved by 0.13 eV, and 39 levels by 0.12 (root mean squares; both about 9% of that gap). Those of charged added O, of two holes and of two trapped electrons moved by up to 0.5. At the same structures, 16 r²SCAN levels differed in VASP by 0.04 eV, and 47 formation energies by 0.08 (root mean squares; 3 and 6% of that gap). From each method's conduction edge, 27 two-electron levels of added O, and of N, F or Cl in an O's place, lay on average 0.60 eV higher in r²SCAN than in the RPA with G₀W₀'s edge, and 0.42 higher in HSE06 (20 and 14% of G₀W₀'s gap). DD-PBE0's and HISS's differed from the RPA's by 2 and 4% of it (root mean squares). No energy or level of this defect in an amorphous film was compared with a measurement, so those and their trends with composition are unchecked. In crystals, the enthalpies of making ZnF₂ and GaF₃ from their metals' oxides and F₂, with O₂ given off, were compared with measured ones, at 298 K and with r²SCAN's harmonic modes. HSE06's were 2.5% off (0.05 eV for each F; a root mean square), within our bar of 0.2 eV, r²SCAN's and DD-PBE0's 3%, and HISS's 6%. In crystalline In₂O₃ and ZnO, r²SCAN's search found no form that traps further electrons. That agrees with measured films of In₂O₃ and (Mg,Zn)O, in which F is a shallow donor, though most of their F gives no carrier. HSE06's gap of amorphous InGaZnO₄ is 21% under measured ones, and DD-PBE0's and HISS's are 8 to 9% over."], "members": [{"member": "cell 1, site 123 (GaZn3)", "note": "One of its forms is shallow in r²SCAN.", "HSE06": 0.49, "DD-PBE0": 0.01, "HISS": 0.24, "HSE06, relaxed": 0.47}, {"member": "cell 1, site 154 (Ga2Zn)", "note": "One of its forms is shallow in r²SCAN.", "HSE06": 0.37, "DD-PBE0": -0.1, "HISS": 0.1, "HSE06, relaxed": 0.35}, {"member": "cell 2, site 131 (Ga2Zn)", "note": "A form of it settled lower while its hops were searched.", "r²SCAN": 0.74, "HSE06": 0.55, "DD-PBE0": 0.08, "HISS": 0.32, "HSE06, relaxed": 0.52}, {"member": "cell 2, site 134 (Zn4)", "note": "A form of it settled lower while its hops were searched. One of its forms is shallow in r²SCAN.", "HSE06": 0.99, "DD-PBE0": 0.56, "HISS": 0.83, "HSE06, relaxed": 0.97}, {"member": "cell 3, site 113 (GaZn3)", "note": "Its charges' forms lie 5.4 Å apart.", "r²SCAN": 0.28, "HSE06": 0.1, "DD-PBE0": -0.35, "HISS": -0.1, "HSE06, relaxed": 0.07}, {"member": "cell 3, site 124 (GaZn3)", "note": "One of its forms is shallow in r²SCAN.", "HSE06": 0.01, "HISS": -0.19, "HSE06, relaxed": -0.02}, {"member": "cell 4, site 104 (Zn4)", "note": "Its charges' forms lie 3.0 Å apart.", "r²SCAN": 0.56, "HSE06": 0.32, "DD-PBE0": -0.14, "HISS": 0.07, "HSE06, relaxed": 0.31}, {"member": "cell 4, site 120 (Zn4)", "r²SCAN": 0.63, "HSE06": 0.39, "DD-PBE0": -0.11, "HISS": 0.09, "HSE06, relaxed": 0.37}, {"member": "cell 5, site 113 (GaZn2)", "r²SCAN": 0.65, "HSE06": 0.42, "DD-PBE0": -0.07, "HISS": 0.15, "HSE06, relaxed": 0.41}, {"member": "cell 5, site 116 (Ga2Zn)", "note": "A form of it settled lower while its hops were searched.", "r²SCAN": 0.69, "HSE06": 0.42, "DD-PBE0": -0.06, "HISS": 0.17, "HSE06, relaxed": 0.4}, {"member": "cell 6, site 126 (GaZn3)", "r²SCAN": 0.45, "HSE06": 0.19, "DD-PBE0": -0.3, "HISS": -0.1, "HSE06, relaxed": 0.17}, {"member": "cell 6, site 73 (GaZn2)", "r²SCAN": 0.82, "HSE06": 0.62, "DD-PBE0": 0.17, "HISS": 0.48, "HSE06, relaxed": 0.6}, {"member": "cell 7, site 107 (GaZn3)", "r²SCAN": 0.27, "HSE06": -0.02, "DD-PBE0": -0.51, "HISS": -0.32, "HSE06, relaxed": -0.04}, {"member": "cell 7, site 122 (Ga2Zn2)", "note": "Its defect led to a lower form of the cell. A form of it settled lower while its hops were searched. One of its forms is shallow in r²SCAN.", "HSE06": 0.62, "DD-PBE0": 0.19, "HISS": 0.51, "HSE06, relaxed": 0.6}]}, {"quantity": "the formation energy at charge +1, in eV", "methods_and_checks": ["Plane-wave PAW DFT in our DFT code, in periodic amorphous cells of about 72 metal atoms that a learned potential quenched and r²SCAN relaxed. r²SCAN found the structures, and the hybrids are single points there. DD-PBE0 has 1/ε∞ of exact exchange, and HISS is a double range-separated hybrid. Each site is an O that was chosen at random, apart from its cell's others. \"HSE06, relaxed\" is no single point, but has each structure converged again in HSE06. At each charge DFT relaxed starting structures about the site. Where a first round of those gave a form of the wanted sort, with an even number of electrons, a learned potential proposed more. The lowest form of that sort was taken, which needn't be the lowest in the cell. Where hops were searched, it then settled, step by step, into any lower minimum that it reaches with its charge kept, either over less than 0.2 eV or, if that minimum is no hop away, by a way no higher than its lowest hop. The film wasn't annealed about it. At +1 it's the ion F⁻ at the chosen O's site, or within 2.5 Å of it. At −1, r²SCAN searched for a form that traps two further electrons on metals, of which one lies within 4.2 Å of that site or of the ion. Where there is none, or the level (+1/−1) lies over the conduction edge, it's a shallow donor as far as this search shows, and any such trap is at most metastable. Its starts had the ion at or beside its site, so that form and level are for an ion that has had no time to diffuse away. Parting into a neutral vacancy and a distant ion is often lower, and is estimated apart, where both were calculated. That adds the vacancy's formation energy to that of the added ion that is its cell's lowest in r²SCAN, with no interaction or barrier. Charge 0 wasn't searched, since all three traps of one electron that we tested gave it to the band in a larger cell. A formation energy has the Fermi level at the same method's conduction edge, counts F from ½F₂ and O from ½O₂ at rest, and has Kumagai and Oba's correction for a charge's images. A level (q/q′) is the Fermi level at which those charges' lowest forms tie. Unless they say otherwise, levels are counted from the same method's conduction edge in the perfect cell, with its atoms at rest, so a positive one is in the band. The valence edge is that cell's highest filled level, and a level under it means that the holes would rather be in the band. Two charges' forms may lie at different places, and what is calculated from both then includes the energy of that move. A site that has no such form, as one that traps nothing, has no value. At 30 sites of ten such defects in three compositions, r²SCAN's search was repeated with up to twice the starts and other random shakes. Of their 55 forms, 51 kept their energy within 0.05 eV. The other four differed by 0.3 to 0.5 eV (20 to 35% of r²SCAN's mean gap), two each way, so a search can miss a lower form. The two that fell were among the five traps beside F or Cl, so the level (+1/−1) may well be too high, there by 0.15 eV. In cells four times as large, relaxed again in r²SCAN at the lower cutoff and with no new search, 55 formation energies moved by 0.13 eV, and 39 levels by 0.12 (root mean squares; both about 9% of that gap). Those of charged added O, of two holes and of two trapped electrons moved by up to 0.5. At the same structures, 16 r²SCAN levels differed in VASP by 0.04 eV, and 47 formation energies by 0.08 (root mean squares; 3 and 6% of that gap). From each method's conduction edge, 27 two-electron levels of added O, and of N, F or Cl in an O's place, lay on average 0.60 eV higher in r²SCAN than in the RPA with G₀W₀'s edge, and 0.42 higher in HSE06 (20 and 14% of G₀W₀'s gap). DD-PBE0's and HISS's differed from the RPA's by 2 and 4% of it (root mean squares). No energy or level of this defect in an amorphous film was compared with a measurement, so those and their trends with composition are unchecked. In crystals, the enthalpies of making ZnF₂ and GaF₃ from their metals' oxides and F₂, with O₂ given off, were compared with measured ones, at 298 K and with r²SCAN's harmonic modes. HSE06's were 2.5% off (0.05 eV for each F; a root mean square), within our bar of 0.2 eV, r²SCAN's and DD-PBE0's 3%, and HISS's 6%. In crystalline In₂O₃ and ZnO, r²SCAN's search found no form that traps further electrons. That agrees with measured films of In₂O₃ and (Mg,Zn)O, in which F is a shallow donor, though most of their F gives no carrier. HSE06's gap of amorphous InGaZnO₄ is 21% under measured ones, and DD-PBE0's and HISS's are 8 to 9% over."], "members": [{"member": "cell 1, site 123 (GaZn3)", "note": "Its own metals are GaZn2.", "r²SCAN": -1.0, "HSE06": -0.69, "DD-PBE0": -0.2, "HISS": -0.31, "HSE06, relaxed": -0.68}, {"member": "cell 1, site 154 (Ga2Zn)", "note": "Its own metals are GaZn.", "HSE06": -0.17, "DD-PBE0": 0.33, "HISS": 0.23, "HSE06, relaxed": -0.15}, {"member": "cell 2, site 131 (Ga2Zn)", "note": "Its own metals are GaZn2. A form of it settled lower while its hops were searched.", "r²SCAN": -0.41, "HSE06": -0.14, "DD-PBE0": 0.36, "HISS": 0.29, "HSE06, relaxed": -0.12}, {"member": "cell 2, site 134 (Zn4)", "note": "Its own metals are Zn2. A form of it settled lower while its hops were searched.", "r²SCAN": -1.42, "HSE06": -1.23, "DD-PBE0": -0.8, "HISS": -0.96, "HSE06, relaxed": -1.21}, {"member": "cell 3, site 113 (GaZn3)", "note": "Its own metals are Zn3.", "r²SCAN": -0.8, "HSE06": -0.65, "DD-PBE0": -0.25, "HISS": -0.62, "HSE06, relaxed": -0.63}, {"member": "cell 3, site 124 (GaZn3)", "note": "Its own metals are GaZn.", "r²SCAN": -0.57, "HSE06": -0.38, "DD-PBE0": 0.04, "HISS": -0.24, "HSE06, relaxed": -0.35}, {"member": "cell 4, site 104 (Zn4)", "note": "Its own metals are Zn3.", "r²SCAN": -0.87, "HSE06": -0.61, "HISS": -0.37, "HSE06, relaxed": -0.59}, {"member": "cell 4, site 120 (Zn4)", "r²SCAN": -0.7, "HSE06": -0.4, "DD-PBE0": 0.09, "HISS": -0.07, "HSE06, relaxed": -0.39}, {"member": "cell 5, site 113 (GaZn2)", "r²SCAN": -0.77, "HSE06": -0.49, "DD-PBE0": -0.01, "HISS": -0.15, "HSE06, relaxed": -0.48}, {"member": "cell 5, site 116 (Ga2Zn)", "note": "Its own metals are GaZn. A form of it settled lower while its hops were searched.", "r²SCAN": -0.45, "HSE06": -0.12, "DD-PBE0": 0.4, "HISS": 0.27, "HSE06, relaxed": -0.11}, {"member": "cell 6, site 126 (GaZn3)", "note": "Its own metals are GaZn2.", "r²SCAN": -0.93, "HSE06": -0.64, "DD-PBE0": -0.15, "HISS": -0.26, "HSE06, relaxed": -0.63}, {"member": "cell 6, site 73 (GaZn2)", "r²SCAN": -0.86, "DD-PBE0": -0.1, "HISS": -0.24, "HSE06, relaxed": -0.57}, {"member": "cell 7, site 107 (GaZn3)", "note": "Its own metals are GaZn2. ", "r²SCAN": -0.39, "HSE06": -0.05, "DD-PBE0": 0.45, "HISS": 0.32, "HSE06, relaxed": -0.03}, {"member": "cell 7, site 122 (Ga2Zn2)", "note": "Its own metals are GaZn. Its defect led to a lower form of the cell. A form of it settled lower while its hops were searched.", "r²SCAN": -1.58, "HSE06": -1.43, "DD-PBE0": -1.03, "HISS": -1.39, "HSE06, relaxed": -1.42}]}, {"quantity": "the formation energy at charge −1, in eV", "methods_and_checks": ["Plane-wave PAW DFT in our DFT code, in periodic amorphous cells of about 72 metal atoms that a learned potential quenched and r²SCAN relaxed. r²SCAN found the structures, and the hybrids are single points there. DD-PBE0 has 1/ε∞ of exact exchange, and HISS is a double range-separated hybrid. Each site is an O that was chosen at random, apart from its cell's others. \"HSE06, relaxed\" is no single point, but has each structure converged again in HSE06. At each charge DFT relaxed starting structures about the site. Where a first round of those gave a form of the wanted sort, with an even number of electrons, a learned potential proposed more. The lowest form of that sort was taken, which needn't be the lowest in the cell. Where hops were searched, it then settled, step by step, into any lower minimum that it reaches with its charge kept, either over less than 0.2 eV or, if that minimum is no hop away, by a way no higher than its lowest hop. The film wasn't annealed about it. At +1 it's the ion F⁻ at the chosen O's site, or within 2.5 Å of it. At −1, r²SCAN searched for a form that traps two further electrons on metals, of which one lies within 4.2 Å of that site or of the ion. Where there is none, or the level (+1/−1) lies over the conduction edge, it's a shallow donor as far as this search shows, and any such trap is at most metastable. Its starts had the ion at or beside its site, so that form and level are for an ion that has had no time to diffuse away. Parting into a neutral vacancy and a distant ion is often lower, and is estimated apart, where both were calculated. That adds the vacancy's formation energy to that of the added ion that is its cell's lowest in r²SCAN, with no interaction or barrier. Charge 0 wasn't searched, since all three traps of one electron that we tested gave it to the band in a larger cell. A formation energy has the Fermi level at the same method's conduction edge, counts F from ½F₂ and O from ½O₂ at rest, and has Kumagai and Oba's correction for a charge's images. A level (q/q′) is the Fermi level at which those charges' lowest forms tie. Unless they say otherwise, levels are counted from the same method's conduction edge in the perfect cell, with its atoms at rest, so a positive one is in the band. The valence edge is that cell's highest filled level, and a level under it means that the holes would rather be in the band. Two charges' forms may lie at different places, and what is calculated from both then includes the energy of that move. A site that has no such form, as one that traps nothing, has no value. At 30 sites of ten such defects in three compositions, r²SCAN's search was repeated with up to twice the starts and other random shakes. Of their 55 forms, 51 kept their energy within 0.05 eV. The other four differed by 0.3 to 0.5 eV (20 to 35% of r²SCAN's mean gap), two each way, so a search can miss a lower form. The two that fell were among the five traps beside F or Cl, so the level (+1/−1) may well be too high, there by 0.15 eV. In cells four times as large, relaxed again in r²SCAN at the lower cutoff and with no new search, 55 formation energies moved by 0.13 eV, and 39 levels by 0.12 (root mean squares; both about 9% of that gap). Those of charged added O, of two holes and of two trapped electrons moved by up to 0.5. At the same structures, 16 r²SCAN levels differed in VASP by 0.04 eV, and 47 formation energies by 0.08 (root mean squares; 3 and 6% of that gap). From each method's conduction edge, 27 two-electron levels of added O, and of N, F or Cl in an O's place, lay on average 0.60 eV higher in r²SCAN than in the RPA with G₀W₀'s edge, and 0.42 higher in HSE06 (20 and 14% of G₀W₀'s gap). DD-PBE0's and HISS's differed from the RPA's by 2 and 4% of it (root mean squares). No energy or level of this defect in an amorphous film was compared with a measurement, so those and their trends with composition are unchecked. In crystals, the enthalpies of making ZnF₂ and GaF₃ from their metals' oxides and F₂, with O₂ given off, were compared with measured ones, at 298 K and with r²SCAN's harmonic modes. HSE06's were 2.5% off (0.05 eV for each F; a root mean square), within our bar of 0.2 eV, r²SCAN's and DD-PBE0's 3%, and HISS's 6%. In crystalline In₂O₃ and ZnO, r²SCAN's search found no form that traps further electrons. That agrees with measured films of In₂O₃ and (Mg,Zn)O, in which F is a shallow donor, though most of their F gives no carrier. HSE06's gap of amorphous InGaZnO₄ is 21% under measured ones, and DD-PBE0's and HISS's are 8 to 9% over."], "members": [{"member": "cell 1, site 123 (GaZn3)", "note": "Its own metals are Zn3. One of its forms is shallow in r²SCAN.", "HSE06": 0.28, "DD-PBE0": -0.17, "HSE06, relaxed": 0.27}, {"member": "cell 1, site 154 (Ga2Zn)", "note": "Its own metals are GaZn. One of its forms is shallow in r²SCAN.", "DD-PBE0": 0.12, "HISS": 0.42, "HSE06, relaxed": 0.55}, {"member": "cell 2, site 131 (Ga2Zn)", "note": "Its own metals are GaZn.", "r²SCAN": 1.08, "HSE06": 0.95, "DD-PBE0": 0.52, "HISS": 0.93, "HSE06, relaxed": 0.92}, {"member": "cell 2, site 134 (Zn4)", "note": "Its own metals are Zn3. One of its forms is shallow in r²SCAN.", "HSE06": 0.76, "DD-PBE0": 0.31, "HISS": 0.71, "HSE06, relaxed": 0.73}, {"member": "cell 3, site 113 (GaZn3)", "note": "Its own metals are GaZn.", "r²SCAN": -0.24, "HSE06": -0.46, "DD-PBE0": -0.95, "HISS": -0.81, "HSE06, relaxed": -0.49}, {"member": "cell 3, site 124 (GaZn3)", "note": "Its own metals are GaZn. One of its forms is shallow in r²SCAN.", "HSE06": -0.36, "DD-PBE0": -0.84, "HISS": -0.62, "HSE06, relaxed": -0.38}, {"member": "cell 4, site 104 (Zn4)", "note": "Its own metals are Zn5.", "r²SCAN": 0.26, "HSE06": 0.04, "DD-PBE0": -0.45, "HISS": -0.22, "HSE06, relaxed": 0.02}, {"member": "cell 4, site 120 (Zn4)", "note": "Its own metals are Zn3.", "r²SCAN": 0.57, "HSE06": 0.37, "DD-PBE0": -0.12, "HISS": 0.11, "HSE06, relaxed": 0.36}, {"member": "cell 5, site 113 (GaZn2)", "note": "Its own metals are Zn2.", "r²SCAN": 0.53, "HSE06": 0.34, "DD-PBE0": -0.14, "HISS": 0.14, "HSE06, relaxed": 0.33}, {"member": "cell 5, site 116 (Ga2Zn)", "note": "Its own metals are GaZn2.", "r²SCAN": 0.93, "DD-PBE0": 0.27, "HISS": 0.61, "HSE06, relaxed": 0.7}, {"member": "cell 6, site 126 (GaZn3)", "note": "Its own metals are GaZn2.", "r²SCAN": -0.03, "HSE06": -0.26, "DD-PBE0": -0.74, "HISS": -0.47, "HSE06, relaxed": -0.29}, {"member": "cell 6, site 73 (GaZn2)", "HSE06": 0.66, "DD-PBE0": 0.25, "HSE06, relaxed": 0.64}, {"member": "cell 7, site 107 (GaZn3)", "note": "Its own metals are GaZn2. ", "HSE06": -0.09, "DD-PBE0": -0.57, "HISS": -0.31, "HSE06, relaxed": -0.11}, {"member": "cell 7, site 122 (Ga2Zn2)", "note": "Its own metals are GaZn. Its defect led to a lower form of the cell. One of its forms is shallow in r²SCAN.", "r²SCAN": -0.02, "HSE06": -0.2, "DD-PBE0": -0.65, "HISS": -0.36, "HSE06, relaxed": -0.22}]}, {"quantity": "the Fermi level at which the ion at charge +1 would take two electrons and part into a neutral vacancy and a distant ion, from the conduction edge, in eV", "methods_and_checks": ["Plane-wave PAW DFT in our DFT code, in periodic amorphous cells of about 72 metal atoms that a learned potential quenched and r²SCAN relaxed. r²SCAN found the structures, and the hybrids are single points there. DD-PBE0 has 1/ε∞ of exact exchange, and HISS is a double range-separated hybrid. Each site is an O that was chosen at random, apart from its cell's others. \"HSE06, relaxed\" is no single point, but has each structure converged again in HSE06. At each charge DFT relaxed starting structures about the site. Where a first round of those gave a form of the wanted sort, with an even number of electrons, a learned potential proposed more. The lowest form of that sort was taken, which needn't be the lowest in the cell. Where hops were searched, it then settled, step by step, into any lower minimum that it reaches with its charge kept, either over less than 0.2 eV or, if that minimum is no hop away, by a way no higher than its lowest hop. The film wasn't annealed about it. At +1 it's the ion F⁻ at the chosen O's site, or within 2.5 Å of it. At −1, r²SCAN searched for a form that traps two further electrons on metals, of which one lies within 4.2 Å of that site or of the ion. Where there is none, or the level (+1/−1) lies over the conduction edge, it's a shallow donor as far as this search shows, and any such trap is at most metastable. Its starts had the ion at or beside its site, so that form and level are for an ion that has had no time to diffuse away. Parting into a neutral vacancy and a distant ion is often lower, and is estimated apart, where both were calculated. That adds the vacancy's formation energy to that of the added ion that is its cell's lowest in r²SCAN, with no interaction or barrier. Charge 0 wasn't searched, since all three traps of one electron that we tested gave it to the band in a larger cell. A formation energy has the Fermi level at the same method's conduction edge, counts F from ½F₂ and O from ½O₂ at rest, and has Kumagai and Oba's correction for a charge's images. A level (q/q′) is the Fermi level at which those charges' lowest forms tie. Unless they say otherwise, levels are counted from the same method's conduction edge in the perfect cell, with its atoms at rest, so a positive one is in the band. The valence edge is that cell's highest filled level, and a level under it means that the holes would rather be in the band. Two charges' forms may lie at different places, and what is calculated from both then includes the energy of that move. A site that has no such form, as one that traps nothing, has no value. At 30 sites of ten such defects in three compositions, r²SCAN's search was repeated with up to twice the starts and other random shakes. Of their 55 forms, 51 kept their energy within 0.05 eV. The other four differed by 0.3 to 0.5 eV (20 to 35% of r²SCAN's mean gap), two each way, so a search can miss a lower form. The two that fell were among the five traps beside F or Cl, so the level (+1/−1) may well be too high, there by 0.15 eV. In cells four times as large, relaxed again in r²SCAN at the lower cutoff and with no new search, 55 formation energies moved by 0.13 eV, and 39 levels by 0.12 (root mean squares; both about 9% of that gap). Those of charged added O, of two holes and of two trapped electrons moved by up to 0.5. At the same structures, 16 r²SCAN levels differed in VASP by 0.04 eV, and 47 formation energies by 0.08 (root mean squares; 3 and 6% of that gap). From each method's conduction edge, 27 two-electron levels of added O, and of N, F or Cl in an O's place, lay on average 0.60 eV higher in r²SCAN than in the RPA with G₀W₀'s edge, and 0.42 higher in HSE06 (20 and 14% of G₀W₀'s gap). DD-PBE0's and HISS's differed from the RPA's by 2 and 4% of it (root mean squares). No energy or level of this defect in an amorphous film was compared with a measurement, so those and their trends with composition are unchecked. In crystals, the enthalpies of making ZnF₂ and GaF₃ from their metals' oxides and F₂, with O₂ given off, were compared with measured ones, at 298 K and with r²SCAN's harmonic modes. HSE06's were 2.5% off (0.05 eV for each F; a root mean square), within our bar of 0.2 eV, r²SCAN's and DD-PBE0's 3%, and HISS's 6%. In crystalline In₂O₃ and ZnO, r²SCAN's search found no form that traps further electrons. That agrees with measured films of In₂O₃ and (Mg,Zn)O, in which F is a shallow donor, though most of their F gives no carrier. HSE06's gap of amorphous InGaZnO₄ is 21% under measured ones, and DD-PBE0's and HISS's are 8 to 9% over."], "members": [{"member": "cell 1, site 123 (GaZn3)", "r²SCAN": 0.61, "HSE06": 0.35, "DD-PBE0": -0.15, "HISS": 0.06, "HSE06, relaxed": 0.34}, {"member": "cell 1, site 154 (Ga2Zn)", "r²SCAN": 0.41, "HSE06": 0.17, "DD-PBE0": -0.34, "HISS": -0.17}, {"member": "cell 2, site 131 (Ga2Zn)", "note": "A form of it settled lower while its hops were searched.", "HSE06": 0.35, "DD-PBE0": -0.14, "HISS": 0.0, "HSE06, relaxed": 0.33}, {"member": "cell 2, site 134 (Zn4)", "note": "A form of it settled lower while its hops were searched.", "r²SCAN": 1.03, "HSE06": 0.85, "DD-PBE0": 0.4, "HISS": 0.61, "HSE06, relaxed": 0.82}, {"member": "cell 3, site 113 (GaZn3)", "r²SCAN": 0.12, "HSE06": -0.06, "DD-PBE0": -0.53, "HISS": -0.31, "HSE06, relaxed": -0.08}, {"member": "cell 3, site 124 (GaZn3)", "r²SCAN": 0.26, "HSE06": 0.03, "DD-PBE0": -0.47, "HISS": -0.3, "HSE06, relaxed": 0.0}, {"member": "cell 4, site 104 (Zn4)", "r²SCAN": 0.37, "HSE06": 0.14, "DD-PBE0": -0.33, "HISS": -0.12, "HSE06, relaxed": 0.12}, {"member": "cell 4, site 120 (Zn4)", "r²SCAN": 0.53, "HSE06": 0.26, "DD-PBE0": -0.22, "HISS": -0.02, "HSE06, relaxed": 0.24}, {"member": "cell 5, site 113 (GaZn2)", "r²SCAN": 0.2, "HSE06": -0.07, "DD-PBE0": -0.55, "HISS": -0.32, "HSE06, relaxed": -0.09}, {"member": "cell 5, site 116 (Ga2Zn)", "note": "A form of it settled lower while its hops were searched.", "HSE06": 0.17, "DD-PBE0": -0.33, "HISS": -0.12}, {"member": "cell 6, site 126 (GaZn3)", "r²SCAN": 0.5, "HSE06": 0.23, "DD-PBE0": -0.25, "HISS": -0.06, "HSE06, relaxed": 0.22}, {"member": "cell 6, site 73 (GaZn2)", "r²SCAN": 0.52, "HSE06": 0.28, "DD-PBE0": -0.2, "HISS": 0.0, "HSE06, relaxed": 0.26}]}, {"quantity": "the energy of filling the same site's vacancy from ½F₂, from charge 0 to +1, with electrons at the conduction edge, in eV", "methods_and_checks": ["Plane-wave PAW DFT in our DFT code, in periodic amorphous cells of about 72 metal atoms that a learned potential quenched and r²SCAN relaxed. r²SCAN found the structures, and the hybrids are single points there. DD-PBE0 has 1/ε∞ of exact exchange, and HISS is a double range-separated hybrid. Each site is an O that was chosen at random, apart from its cell's others. \"HSE06, relaxed\" is no single point, but has each structure converged again in HSE06. At each charge DFT relaxed starting structures about the site. Where a first round of those gave a form of the wanted sort, with an even number of electrons, a learned potential proposed more. The lowest form of that sort was taken, which needn't be the lowest in the cell. Where hops were searched, it then settled, step by step, into any lower minimum that it reaches with its charge kept, either over less than 0.2 eV or, if that minimum is no hop away, by a way no higher than its lowest hop. The film wasn't annealed about it. At +1 it's the ion F⁻ at the chosen O's site, or within 2.5 Å of it. At −1, r²SCAN searched for a form that traps two further electrons on metals, of which one lies within 4.2 Å of that site or of the ion. Where there is none, or the level (+1/−1) lies over the conduction edge, it's a shallow donor as far as this search shows, and any such trap is at most metastable. Its starts had the ion at or beside its site, so that form and level are for an ion that has had no time to diffuse away. Parting into a neutral vacancy and a distant ion is often lower, and is estimated apart, where both were calculated. That adds the vacancy's formation energy to that of the added ion that is its cell's lowest in r²SCAN, with no interaction or barrier. Charge 0 wasn't searched, since all three traps of one electron that we tested gave it to the band in a larger cell. A formation energy has the Fermi level at the same method's conduction edge, counts F from ½F₂ and O from ½O₂ at rest, and has Kumagai and Oba's correction for a charge's images. A level (q/q′) is the Fermi level at which those charges' lowest forms tie. Unless they say otherwise, levels are counted from the same method's conduction edge in the perfect cell, with its atoms at rest, so a positive one is in the band. The valence edge is that cell's highest filled level, and a level under it means that the holes would rather be in the band. Two charges' forms may lie at different places, and what is calculated from both then includes the energy of that move. A site that has no such form, as one that traps nothing, has no value. At 30 sites of ten such defects in three compositions, r²SCAN's search was repeated with up to twice the starts and other random shakes. Of their 55 forms, 51 kept their energy within 0.05 eV. The other four differed by 0.3 to 0.5 eV (20 to 35% of r²SCAN's mean gap), two each way, so a search can miss a lower form. The two that fell were among the five traps beside F or Cl, so the level (+1/−1) may well be too high, there by 0.15 eV. In cells four times as large, relaxed again in r²SCAN at the lower cutoff and with no new search, 55 formation energies moved by 0.13 eV, and 39 levels by 0.12 (root mean squares; both about 9% of that gap). Those of charged added O, of two holes and of two trapped electrons moved by up to 0.5. At the same structures, 16 r²SCAN levels differed in VASP by 0.04 eV, and 47 formation energies by 0.08 (root mean squares; 3 and 6% of that gap). From each method's conduction edge, 27 two-electron levels of added O, and of N, F or Cl in an O's place, lay on average 0.60 eV higher in r²SCAN than in the RPA with G₀W₀'s edge, and 0.42 higher in HSE06 (20 and 14% of G₀W₀'s gap). DD-PBE0's and HISS's differed from the RPA's by 2 and 4% of it (root mean squares). No energy or level of this defect in an amorphous film was compared with a measurement, so those and their trends with composition are unchecked. In crystals, the enthalpies of making ZnF₂ and GaF₃ from their metals' oxides and F₂, with O₂ given off, were compared with measured ones, at 298 K and with r²SCAN's harmonic modes. HSE06's were 2.5% off (0.05 eV for each F; a root mean square), within our bar of 0.2 eV, r²SCAN's and DD-PBE0's 3%, and HISS's 6%. In crystalline In₂O₃ and ZnO, r²SCAN's search found no form that traps further electrons. That agrees with measured films of In₂O₃ and (Mg,Zn)O, in which F is a shallow donor, though most of their F gives no carrier. HSE06's gap of amorphous InGaZnO₄ is 21% under measured ones, and DD-PBE0's and HISS's are 8 to 9% over."], "members": [{"member": "cell 1, site 123 (GaZn3)", "r²SCAN": -4.75, "HSE06": -4.27, "DD-PBE0": -3.87, "HISS": -4.27, "HSE06, relaxed": -4.25}, {"member": "cell 1, site 154 (Ga2Zn)", "r²SCAN": -4.35, "HSE06": -3.91, "DD-PBE0": -3.48, "HISS": -3.82, "HSE06, relaxed": -3.89}, {"member": "cell 2, site 131 (Ga2Zn)", "r²SCAN": -4.41, "HSE06": -3.99, "DD-PBE0": -3.61, "HISS": -4.01, "HSE06, relaxed": -3.97}, {"member": "cell 2, site 134 (Zn4)", "r²SCAN": -5.31, "HSE06": -4.98, "DD-PBE0": -4.69, "HISS": -5.24, "HSE06, relaxed": -4.95}, {"member": "cell 3, site 113 (GaZn3)", "r²SCAN": -3.91, "HSE06": -3.59, "DD-PBE0": -3.25, "HISS": -3.76, "HSE06, relaxed": -3.56}, {"member": "cell 3, site 124 (GaZn3)", "r²SCAN": -4.17, "HSE06": -3.76, "DD-PBE0": -3.37, "HISS": -3.79, "HSE06, relaxed": -3.73}, {"member": "cell 4, site 104 (Zn4)", "r²SCAN": -4.21, "HSE06": -3.82, "DD-PBE0": -3.48, "HISS": -3.97, "HSE06, relaxed": -3.79}, {"member": "cell 4, site 120 (Zn4)", "r²SCAN": -4.52, "HSE06": -4.07, "DD-PBE0": -3.7, "HISS": -4.18, "HSE06, relaxed": -4.05}, {"member": "cell 5, site 113 (GaZn2)", "r²SCAN": -4.21, "HSE06": -3.75, "DD-PBE0": -3.37, "HISS": -3.86, "HSE06, relaxed": -3.74}, {"member": "cell 5, site 116 (Ga2Zn)", "r²SCAN": -4.69, "HSE06": -4.24, "DD-PBE0": -3.81, "HISS": -4.26, "HSE06, relaxed": -4.22}, {"member": "cell 6, site 126 (GaZn3)", "r²SCAN": -4.75, "HSE06": -4.29, "DD-PBE0": -3.91, "HISS": -4.33, "HSE06, relaxed": -4.27}, {"member": "cell 6, site 73 (GaZn2)", "r²SCAN": -4.8, "HSE06": -4.38, "DD-PBE0": -4.0, "HISS": -4.44, "HSE06, relaxed": -4.36}], "agreement": {"margin": 0.05, "all methods": {"on_each_member's_sign": {"agree": 12, "disagree": 0}, "on_each_pair's_order": {"agree": 53, "disagree": 1, "too_close_to_tell": 12}}, "HSE06 against r²SCAN": {"on_each_member's_sign": {"agree": 12, "disagree": 0}, "on_each_pair's_order": {"agree": 58, "disagree": 0, "too_close_to_tell": 8}, "mean_difference": 0.419, "mean_absolute_difference_as_percent_of_the_mean_size": 9.3, "mean_absolute_difference_in_changes_between_members_as_percent_of_their_mean_size": 13.0}, "DD-PBE0 against r²SCAN": {"on_each_member's_sign": {"agree": 12, "disagree": 0}, "on_each_pair's_order": {"agree": 59, "disagree": 0, "too_close_to_tell": 7}, "mean_difference": 0.795, "mean_absolute_difference_as_percent_of_the_mean_size": 17.6, "mean_absolute_difference_in_changes_between_members_as_percent_of_their_mean_size": 21.5}, "HISS against r²SCAN": {"on_each_member's_sign": {"agree": 12, "disagree": 0}, "on_each_pair's_order": {"agree": 54, "disagree": 1, "too_close_to_tell": 11}, "mean_difference": 0.346, "mean_absolute_difference_as_percent_of_the_mean_size": 7.7, "mean_absolute_difference_in_changes_between_members_as_percent_of_their_mean_size": 34.6}, "HSE06, relaxed against r²SCAN": {"on_each_member's_sign": {"agree": 12, "disagree": 0}, "on_each_pair's_order": {"agree": 58, "disagree": 0, "too_close_to_tell": 8}, "mean_difference": 0.442, "mean_absolute_difference_as_percent_of_the_mean_size": 9.8, "mean_absolute_difference_in_changes_between_members_as_percent_of_their_mean_size": 11.6}}}, {"quantity": "the energy of filling the same site's vacancy from ½F₂, from charge +2 to +1, with electrons at the conduction edge, in eV", "methods_and_checks": ["Plane-wave PAW DFT in our DFT code, in periodic amorphous cells of about 72 metal atoms that a learned potential quenched and r²SCAN relaxed. r²SCAN found the structures, and the hybrids are single points there. DD-PBE0 has 1/ε∞ of exact exchange, and HISS is a double range-separated hybrid. Each site is an O that was chosen at random, apart from its cell's others. \"HSE06, relaxed\" is no single point, but has each structure converged again in HSE06. At each charge DFT relaxed starting structures about the site. Where a first round of those gave a form of the wanted sort, with an even number of electrons, a learned potential proposed more. The lowest form of that sort was taken, which needn't be the lowest in the cell. Where hops were searched, it then settled, step by step, into any lower minimum that it reaches with its charge kept, either over less than 0.2 eV or, if that minimum is no hop away, by a way no higher than its lowest hop. The film wasn't annealed about it. At +1 it's the ion F⁻ at the chosen O's site, or within 2.5 Å of it. At −1, r²SCAN searched for a form that traps two further electrons on metals, of which one lies within 4.2 Å of that site or of the ion. Where there is none, or the level (+1/−1) lies over the conduction edge, it's a shallow donor as far as this search shows, and any such trap is at most metastable. Its starts had the ion at or beside its site, so that form and level are for an ion that has had no time to diffuse away. Parting into a neutral vacancy and a distant ion is often lower, and is estimated apart, where both were calculated. That adds the vacancy's formation energy to that of the added ion that is its cell's lowest in r²SCAN, with no interaction or barrier. Charge 0 wasn't searched, since all three traps of one electron that we tested gave it to the band in a larger cell. A formation energy has the Fermi level at the same method's conduction edge, counts F from ½F₂ and O from ½O₂ at rest, and has Kumagai and Oba's correction for a charge's images. A level (q/q′) is the Fermi level at which those charges' lowest forms tie. Unless they say otherwise, levels are counted from the same method's conduction edge in the perfect cell, with its atoms at rest, so a positive one is in the band. The valence edge is that cell's highest filled level, and a level under it means that the holes would rather be in the band. Two charges' forms may lie at different places, and what is calculated from both then includes the energy of that move. A site that has no such form, as one that traps nothing, has no value. At 30 sites of ten such defects in three compositions, r²SCAN's search was repeated with up to twice the starts and other random shakes. Of their 55 forms, 51 kept their energy within 0.05 eV. The other four differed by 0.3 to 0.5 eV (20 to 35% of r²SCAN's mean gap), two each way, so a search can miss a lower form. The two that fell were among the five traps beside F or Cl, so the level (+1/−1) may well be too high, there by 0.15 eV. In cells four times as large, relaxed again in r²SCAN at the lower cutoff and with no new search, 55 formation energies moved by 0.13 eV, and 39 levels by 0.12 (root mean squares; both about 9% of that gap). Those of charged added O, of two holes and of two trapped electrons moved by up to 0.5. At the same structures, 16 r²SCAN levels differed in VASP by 0.04 eV, and 47 formation energies by 0.08 (root mean squares; 3 and 6% of that gap). From each method's conduction edge, 27 two-electron levels of added O, and of N, F or Cl in an O's place, lay on average 0.60 eV higher in r²SCAN than in the RPA with G₀W₀'s edge, and 0.42 higher in HSE06 (20 and 14% of G₀W₀'s gap). DD-PBE0's and HISS's differed from the RPA's by 2 and 4% of it (root mean squares). No energy or level of this defect in an amorphous film was compared with a measurement, so those and their trends with composition are unchecked. In crystals, the enthalpies of making ZnF₂ and GaF₃ from their metals' oxides and F₂, with O₂ given off, were compared with measured ones, at 298 K and with r²SCAN's harmonic modes. HSE06's were 2.5% off (0.05 eV for each F; a root mean square), within our bar of 0.2 eV, r²SCAN's and DD-PBE0's 3%, and HISS's 6%. In crystalline In₂O₃ and ZnO, r²SCAN's search found no form that traps further electrons. That agrees with measured films of In₂O₃ and (Mg,Zn)O, in which F is a shallow donor, though most of their F gives no carrier. HSE06's gap of amorphous InGaZnO₄ is 21% under measured ones, and DD-PBE0's and HISS's are 8 to 9% over."], "members": [{"member": "cell 1, site 123 (GaZn3)", "r²SCAN": -4.52, "HSE06": -4.59, "DD-PBE0": -5.15, "HISS": -5.17, "HSE06, relaxed": -4.59}, {"member": "cell 1, site 154 (Ga2Zn)", "r²SCAN": -4.56, "HSE06": -4.62, "DD-PBE0": -5.17, "HISS": -5.16, "HSE06, relaxed": -4.62}, {"member": "cell 2, site 131 (Ga2Zn)", "r²SCAN": -5.44, "HSE06": -5.58, "DD-PBE0": -6.2, "HISS": -6.33, "HSE06, relaxed": -5.58}, {"member": "cell 2, site 134 (Zn4)", "r²SCAN": -5.27, "HSE06": -5.45, "DD-PBE0": -6.14, "HISS": -6.47, "HSE06, relaxed": -5.47}, {"member": "cell 3, site 113 (GaZn3)", "r²SCAN": -4.18, "HSE06": -4.31, "DD-PBE0": -5.0, "HISS": -5.2, "HSE06, relaxed": -4.32}, {"member": "cell 3, site 124 (GaZn3)", "r²SCAN": -4.93, "HSE06": -5.03, "DD-PBE0": -5.65, "HISS": -5.75, "HSE06, relaxed": -5.06}, {"member": "cell 4, site 104 (Zn4)", "r²SCAN": -4.44, "HSE06": -4.61, "DD-PBE0": -5.22, "HISS": -5.29, "HSE06, relaxed": -4.61}, {"member": "cell 4, site 120 (Zn4)", "r²SCAN": -4.9, "HSE06": -4.96, "DD-PBE0": -5.52, "HISS": -5.5, "HSE06, relaxed": -4.98}, {"member": "cell 5, site 113 (GaZn2)", "r²SCAN": -5.14, "HSE06": -5.33, "DD-PBE0": -6.0, "HISS": -6.23, "HSE06, relaxed": -5.33}, {"member": "cell 5, site 116 (Ga2Zn)", "r²SCAN": -5.17, "HSE06": -5.3, "DD-PBE0": -5.92, "HISS": -6.0, "HSE06, relaxed": -5.31}, {"member": "cell 6, site 126 (GaZn3)", "r²SCAN": -4.75, "HSE06": -4.91, "DD-PBE0": -5.58, "HISS": -5.75, "HSE06, relaxed": -4.92}, {"member": "cell 6, site 73 (GaZn2)", "r²SCAN": -5.53, "HSE06": -5.72, "DD-PBE0": -6.3, "HISS": -6.38, "HSE06, relaxed": -5.73}], "agreement": {"margin": 0.05, "all methods": {"on_each_member's_sign": {"agree": 12, "disagree": 0}, "on_each_pair's_order": {"agree": 54, "disagree": 5, "too_close_to_tell": 7}}, "HSE06 against r²SCAN": {"on_each_member's_sign": {"agree": 12, "disagree": 0}, "on_each_pair's_order": {"agree": 60, "disagree": 0, "too_close_to_tell": 6}, "mean_difference": -0.132, "mean_absolute_difference_as_percent_of_the_mean_size": 2.7, "mean_absolute_difference_in_changes_between_members_as_percent_of_their_mean_size": 11.5}, "DD-PBE0 against r²SCAN": {"on_each_member's_sign": {"agree": 12, "disagree": 0}, "on_each_pair's_order": {"agree": 60, "disagree": 2, "too_close_to_tell": 4}, "mean_difference": -0.752, "mean_absolute_difference_as_percent_of_the_mean_size": 15.3, "mean_absolute_difference_in_changes_between_members_as_percent_of_their_mean_size": 21.0}, "HISS against r²SCAN": {"on_each_member's_sign": {"agree": 12, "disagree": 0}, "on_each_pair's_order": {"agree": 54, "disagree": 5, "too_close_to_tell": 7}, "mean_difference": -0.867, "mean_absolute_difference_as_percent_of_the_mean_size": 17.7, "mean_absolute_difference_in_changes_between_members_as_percent_of_their_mean_size": 44.0}, "HSE06, relaxed against r²SCAN": {"on_each_member's_sign": {"agree": 12, "disagree": 0}, "on_each_pair's_order": {"agree": 61, "disagree": 0, "too_close_to_tell": 5}, "mean_difference": -0.141, "mean_absolute_difference_as_percent_of_the_mean_size": 2.9, "mean_absolute_difference_in_changes_between_members_as_percent_of_their_mean_size": 11.3}}}, {"quantity": "the barrier of the lowest hop found at charge +1 (F moves to another place), in eV", "methods_and_checks": ["Plane-wave PAW DFT in our DFT code, in periodic amorphous cells of about 72 metal atoms that a learned potential quenched and r²SCAN relaxed. r²SCAN found the structures, and the hybrids are single points there. DD-PBE0 has 1/ε∞ of exact exchange, and HISS is a double range-separated hybrid. Each site is an O that was chosen at random, apart from its cell's others. \"HSE06, relaxed\" is no single point, but has each structure converged again in HSE06. At each charge DFT relaxed starting structures about the site. Where a first round of those gave a form of the wanted sort, with an even number of electrons, a learned potential proposed more. The lowest form of that sort was taken, which needn't be the lowest in the cell. Where hops were searched, it then settled, step by step, into any lower minimum that it reaches with its charge kept, either over less than 0.2 eV or, if that minimum is no hop away, by a way no higher than its lowest hop. The film wasn't annealed about it. At +1 it's the ion F⁻ at the chosen O's site, or within 2.5 Å of it. At −1, r²SCAN searched for a form that traps two further electrons on metals, of which one lies within 4.2 Å of that site or of the ion. Where there is none, or the level (+1/−1) lies over the conduction edge, it's a shallow donor as far as this search shows, and any such trap is at most metastable. Its starts had the ion at or beside its site, so that form and level are for an ion that has had no time to diffuse away. Parting into a neutral vacancy and a distant ion is often lower, and is estimated apart, where both were calculated. That adds the vacancy's formation energy to that of the added ion that is its cell's lowest in r²SCAN, with no interaction or barrier. Charge 0 wasn't searched, since all three traps of one electron that we tested gave it to the band in a larger cell. A hop moves the defect by over 1.5 Å, or changes which anions are bonded to each other. It keeps its charge all the way, and in r²SCAN has a barrier back of at least 0.15 eV. Ways on which the charge leaves for a band weren't aimed at, and don't count. A move of under 2.5 Å counts only if the ion both loses a metal and gains one. Changing places with an O was hardly searched. A hop may only cross the void that it's in, and leaving that can take several times as much, so the lowest doesn't show how mobile it is. Its hops were aimed at places between the film's atoms. Most leave its own site vacant, though an O may move in. Those by way of a second vacancy, which may be far lower, weren't searched. A hop's barrier is r²SCAN's highest saddle over the start, with no zero-point energy or correction for images. Where it has several, those within 0.1 eV of that one were tested too, and some lower ones, as where its prefactor is large. Its rate adds the waiting time over any of them that lengthens the wait by a quarter or more in some method. An untested one may still be the slowest. A rate is along that one way, and counts no time in any minimum but the start. A hop's end may fall further. A single hop may be undone, so these aren't the activation energies of diffusion. A hop is a site's lowest of its sort in r²SCAN, even where the defect would sooner ionise. A site has no value where none of that sort was converged, and may have none where its search suggests a lower one, so those that have one needn't be typical. Nor has it one in a method in which the hop is shallow, with a filled level at its start or a counted saddle over the conduction edge or within 0.3 eV of it. Of a site's hops that end with the same sort of bonds among anions, only the lowest counts, and none does where a lower way was left unjoined. At 14 sites of seven such defects in two compositions, r²SCAN's search was repeated with about twice the starts and paths. Two, of F and Cl in an O's place, found lower starts and hadn't ended. Of the others' 14 lowest barriers, eight stayed within 0.05 eV, and six fell, by 3 to 23%, so a lower hop is often missed. Converged again in cells four times as large, in r²SCAN at the lower cutoff, 13 barriers moved by 0.06 eV (root mean square; 4% of their mean), and one of them by about 20%. Another, which moves 26 atoms, didn't converge there. At the same structures, 94 r²SCAN barriers, none of them O₂'s, differed in VASP by 0.05 eV (root mean square; 4% of their mean), and the oxide ion's by 9%. Against the RPA at the same structures, 131 barriers of F, Cl, N₂ and the oxide ion differed by 8% in r²SCAN, 4% in HSE06, 5% in DD-PBE0 and 14% in HISS (root mean squares, over their mean of 1.3 eV). These defects' prefactors weren't tested, and nor was the harmonic approximation. We know of no measured barrier or rate that is surely this defect's, so these values are unchecked."], "members": [{"member": "cell 1, site 123 (GaZn3)", "note": "Its own metals are GaZn2.", "r²SCAN": 1.36, "HSE06": 1.39, "DD-PBE0": 1.43, "HISS": 1.44, "HSE06, relaxed": 1.4}, {"member": "cell 1, site 154 (Ga2Zn)", "note": "Its own metals are GaZn.", "r²SCAN": 1.27, "HSE06": 1.28, "DD-PBE0": 1.26, "HISS": 1.26, "HSE06, relaxed": 1.29}, {"member": "cell 2, site 131 (Ga2Zn)", "note": "Its own metals are GaZn2. It starts from a lower form than the first search's, into which it settled.", "r²SCAN": 1.84, "HSE06": 1.89, "DD-PBE0": 1.92, "HISS": 2.02}, {"member": "cell 2, site 134 (Zn4)", "note": "Its own metals are Zn2. It starts from a lower form than the first search's, into which it settled.", "r²SCAN": 1.8, "HSE06": 1.87, "DD-PBE0": 1.87, "HISS": 1.93, "HSE06, relaxed": 1.88}, {"member": "cell 3, site 113 (GaZn3)", "note": "Its own metals are Zn3.", "r²SCAN": 1.32, "HSE06": 1.48, "DD-PBE0": 1.55, "HISS": 1.7}, {"member": "cell 3, site 124 (GaZn3)", "note": "Its own metals are GaZn.", "r²SCAN": 1.9, "HSE06": 2.08, "DD-PBE0": 2.17, "HISS": 2.38, "HSE06, relaxed": 2.08}, {"member": "cell 4, site 104 (Zn4)", "note": "Its own metals are Zn3.", "r²SCAN": 1.57, "HSE06": 1.68, "DD-PBE0": 1.73, "HISS": 1.82, "HSE06, relaxed": 1.69}, {"member": "cell 4, site 120 (Zn4)", "r²SCAN": 1.3, "HSE06": 1.38, "DD-PBE0": 1.42, "HISS": 1.48, "HSE06, relaxed": 1.38}, {"member": "cell 5, site 113 (GaZn2)", "r²SCAN": 2.16, "HSE06": 2.3, "DD-PBE0": 2.37, "HISS": 2.58, "HSE06, relaxed": 2.3}, {"member": "cell 5, site 116 (Ga2Zn)", "note": "Its own metals are GaZn. It starts from a lower form than the first search's, into which it settled.", "r²SCAN": 1.47, "HSE06": 1.46, "DD-PBE0": 1.49, "HISS": 1.6, "HSE06, relaxed": 1.46}, {"member": "cell 6, site 73 (GaZn2)", "r²SCAN": 1.49, "HSE06": 1.51, "DD-PBE0": 1.56, "HISS": 1.66, "HSE06, relaxed": 1.51}, {"member": "cell 7, site 107 (GaZn3)", "note": "Its own metals are GaZn2.", "r²SCAN": 2.52, "HSE06": 2.61, "DD-PBE0": 2.59, "HISS": 2.59, "HSE06, relaxed": 2.62}, {"member": "cell 7, site 122 (Ga2Zn2)", "note": "Its own metals are GaZn. Its defect led to a lower form of the cell. It starts from a lower form than the first search's, into which it settled.", "r²SCAN": 1.46, "HSE06": 1.55, "DD-PBE0": 1.58, "HISS": 1.64, "HSE06, relaxed": 1.55}], "agreement": {"margin": 0.05, "all methods": {"on_each_member's_sign": {"agree": 13, "disagree": 0}, "on_each_pair's_order": {"agree": 65, "disagree": 2, "too_close_to_tell": 11}}, "HSE06 against r²SCAN": {"on_each_member's_sign": {"agree": 13, "disagree": 0}, "on_each_pair's_order": {"agree": 67, "disagree": 0, "too_close_to_tell": 11}, "mean_difference": 0.0785, "mean_absolute_difference_as_percent_of_the_mean_size": 4.8, "mean_absolute_difference_in_changes_between_members_as_percent_of_their_mean_size": 16.6}, "DD-PBE0 against r²SCAN": {"on_each_member's_sign": {"agree": 13, "disagree": 0}, "on_each_pair's_order": {"agree": 66, "disagree": 1, "too_close_to_tell": 11}, "mean_difference": 0.114, "mean_absolute_difference_as_percent_of_the_mean_size": 7.0, "mean_absolute_difference_in_changes_between_members_as_percent_of_their_mean_size": 22.7}, "HISS against r²SCAN": {"on_each_member's_sign": {"agree": 13, "disagree": 0}, "on_each_pair's_order": {"agree": 65, "disagree": 2, "too_close_to_tell": 11}, "mean_difference": 0.203, "mean_absolute_difference_as_percent_of_the_mean_size": 12.4, "mean_absolute_difference_in_changes_between_members_as_percent_of_their_mean_size": 38.9}, "HSE06, relaxed against r²SCAN": {"on_each_member's_sign": {"agree": 11, "disagree": 0}, "on_each_pair's_order": {"agree": 50, "disagree": 0, "too_close_to_tell": 5}, "mean_difference": 0.0782, "mean_absolute_difference_as_percent_of_the_mean_size": 4.8, "mean_absolute_difference_in_changes_between_members_as_percent_of_their_mean_size": 15.4}}}]}